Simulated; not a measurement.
{"formula": "Ba4Cu6F19", "space_group": "I23", "property": "magnetic ground state among collinear orders", "method": {"name": "r²SCAN+U (U = 3 eV on Cu)", "program": "dft", "known_error": "It can choose the wrong order, or give one to a crystal that really has none, and on three antiferromagnets of divalent Cu in our tests, r²SCAN with a U made the strongest coupling 1.3 to 1.9 times the measured one. Its competing phases and elements may have used any of our builds. Put on one zero, their energies agreed within 0.13 meV per atom in nine of ten, but about one magnetic run in fifty ended in another state."}, "notes": ["The moments are spins alone, and a site's is that within a sphere whose radius is about 0.4 of its atom's shortest bond.", "A label such as F3 counts that element's sites, in the structure's order."], "caution": "Some of these results are doubtful; see the notes after them.", "values": {"magnetic_order": "ferromagnetic", "kind_of_order_is_decided_in_this_method": true, "net_moment_μB_per_formula_unit": 5.0, "magnetisation_T": 0.14, "site_moments_μB": {"Cu": 0.68, "F3": 0.06}, "spin_polarisation_at_fermi_level_percent": -100, "whole_band_gap_of_the_insulating_spin_eV": 5.43, "list_of_orders": [{"order": "parallel spins", "energy_meV_per_magnetic_atom": 0}, {"order": "spins opposed in none of the Cu–Cu pairs at 3.05 Å, 1/3 at 3.53 Å and none at 6.36 Å", "energy_meV_per_magnetic_atom": 6.2}, {"order": "spins opposed in 1/3 of the Cu–Cu pairs at 3.05 Å, half at 3.53 Å and none at 6.36 Å", "energy_meV_per_magnetic_atom": 12.1}, {"order": "spins opposed in none of the Cu–Cu pairs at 3.05 Å, 2/3 at 3.53 Å and none at 6.36 Å", "energy_meV_per_magnetic_atom": 15.4}, {"order": "spins opposed in all of the Cu–Cu pairs at 3.05 Å, half at 3.53 Å and all at 6.36 Å", "energy_meV_per_magnetic_atom": 17.6}]}, "structure": {"cell": {"a": 9.406}, "sites": [["Ba", "8c", 0.1653, 0.1653, 0.1653], ["Cu", "12e", 0.1621, 0.5, 0], ["F", "2a", 0, 0, 0], ["F", "12d", 0.3394, 0, 0], ["F", "24f", 0.0386, 0.3002, 0.6731]], "relaxed_in": "r²SCAN+U (U = 3 eV on Cu)", "starting_structure": "a calculated one from the Alexandria database"}, "ground_state": {"method": "r²SCAN+U", "program": "dft", "energy_above_hull_meV_per_atom": 25}, "notes_on_the_results": {"notes": ["By their coarse meshes of k-points, the list's energies can be several meV off.", "The polarisation is averaged over about 0.1 eV, and is negative since it favours the minority spin.", "The lowest calculated mixture of competing phases rests on the fitted energy of Cu, with which that metal's compounds are usually off by 0.1 eV for each of its atoms, and seldom by over 0.3. Alloys and other metal-rich compounds of Cu are left out in r²SCAN+U, and one of them might lower the mixture.", "This is the lowest state found from 12 collinear starts. The list's distances and energies, per Cu, are from rougher runs with fewer k-points, on the structure relaxed from parallel spins. With the full k-points, and relaxed only where that promised a gain, the best other state lies 6.1 meV per Cu higher. The list leaves out further states, from +15.8 up.", "The electrons with a U may settle in several states, and this is the lowest that a search found in this cell.", "The ground state's Fermi level lies about 0.2 eV above a gap of about 2.2 eV, with 1 electron between them for every 29 atoms. A functional without exact exchange, or a high symmetry, can spread out a carrier that the real crystal traps. It is a half-metal, with its gap in the majority spin.", "The crystal comes out as a metal with its U, which suits insulators: a U favours moments, and an order of charges or orbitals that would open a gap can be missed."]}}